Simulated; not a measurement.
{"formula": "CsYTe2", "space_group": "R-3m", "property": "effective masses", "method": {"name": "r²SCAN+rVV10 without spin–orbit coupling or phonons, as the bare bands' conductivity masses, averaged over each edge's carriers at 300 K", "program": "The DFT code and BoltzTraP2 26.3.1", "known_error": "In our tests against HSE06 with spin–orbit coupling, r²SCAN's mean masses were 8% off for the electrons of 12 semiconductors and 13% off for the holes of nine, which were mostly too light."}, "notes": ["A carrier's mass is the harmonic mean over directions.", "The distance to the next band is the least at one k-point, among the states within 0.1 eV of the edge.", "Spin–orbit coupling on its heavy atoms can change the masses markedly.", "Spin–orbit coupling splits a degenerate valence top, and can make the holes' density-of-states mass lighter.", "Coordinates of k are in the reciprocal axes of the conventional cell.", "The remaining notes are on the crystal's structure and ground state.", "The gap in r²SCAN+rVV10 is typically 20 to 30% too narrow, by our tests.", "With spin–orbit coupling a gap in r²SCAN+rVV10 is usually too narrow, so it needn't be nearer the real one than the gap without."], "values": {"electron_mass_mₑ": 0.47, "electron_masses_by_direction_mₑ": {"in the ab plane": 0.42, "along c": 0.61}, "electron_density_of_states_mass_mₑ": 1.2, "effective_density_of_conduction_states_at_300_K_per_cm3": 3.4e+19, "conduction_bottom_at": "zone-boundary point k = (0, 0.5, 1)", "distance_to_the_next_conduction_band_eV": 1.84, "hole_mass_mₑ": 0.55, "hole_masses_by_direction_mₑ": {"in the ab plane": 0.39, "along c": 2.8}, "hole_density_of_states_mass_mₑ": 1.1, "effective_density_of_valence_states_at_300_K_per_cm3": 3e+19, "valence_top_at": "Γ", "distance_to_the_next_valence_band_eV": 0.0}, "structure": {"cell": {"a": 4.504, "c": 26.566}, "sites": [["Cs", "3a", 0, 0, 0], ["Y", "3b", 0, 0, 0.5], ["Te", "6c", 0, 0, 0.2305]], "relaxed_in": "r²SCAN+rVV10", "starting_structure": "a calculated one from the Alexandria database"}, "ground_state": {"method": "r²SCAN+rVV10", "program": "dft", "energy_above_hull_meV_per_atom": 0, "magnetic_order": "none"}, "notes_on_the_results": {"notes": ["Two bands meet at the valence top, to within 5 meV."]}, "run_times": {"this_property": ["r²SCAN+rVV10 single point with band energies, 4 runs (4 atoms, 64 k-points): from 9 s (bands at 48 k-points) to 29 s (bands at 250 k-points) on 4 vCPUs (Intel Xeon), summing to 74 s.", "r²SCAN+rVV10 single point with band energies, 2 runs (4 atoms, 64 k-points, bands at 320 k-points): 9 s each on 16 vCPUs.", "BoltzTraP2, band interpolation and Boltzmann transport (4 atoms, 4 bands, 718 irreducible k-points): 28 s on 4 vCPUs (Intel Xeon).", "Together these used 12 vCPU-minutes."]}}